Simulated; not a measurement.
{"formula": "KAlSb4", "space_group": "Pnma", "property": "effective masses", "method": {"name": "r²SCAN+rVV10 without spin–orbit coupling or phonons, as the bare bands' conductivity masses, averaged over each edge's carriers at 300 K", "program": "The DFT code and BoltzTraP2 26.3.1", "known_error": "In our tests against HSE06 with spin–orbit coupling, r²SCAN's mean masses were 8% off for the electrons of 12 semiconductors and 13% off for the holes of nine, which were mostly too light."}, "notes": ["A carrier's mass is the harmonic mean over directions.", "The distance to the next band is the least at one k-point, among the states within 0.1 eV of the edge.", "Spin–orbit coupling on its heavy atoms can change the masses markedly.", "The remaining notes are on the crystal's structure and ground state.", "Without spin–orbit coupling, a narrow gap in r²SCAN+rVV10 of a compound of Sb, Te, Hg or Tl can be too wide as well as too narrow."], "values": {"electron_mass_mₑ": 0.15, "electron_masses_by_direction_mₑ": {"along b": 0.088, "along a": 0.13, "along c": 3.5}, "electron_density_of_states_mass_mₑ": 0.34, "effective_density_of_conduction_states_at_300_K_per_cm3": 5.1e+18, "conduction_bottom_at": "Γ", "distance_to_the_next_conduction_band_eV": 0.0, "hole_mass_mₑ": 0.33, "hole_masses_by_direction_mₑ": {"along a": 0.16, "along b": 0.59, "along c": 1.0}, "hole_density_of_states_mass_mₑ": 0.46, "effective_density_of_valence_states_at_300_K_per_cm3": 7.8e+18, "valence_top_at": "Γ", "distance_to_the_next_valence_band_eV": 0.0}, "structure": {"cell": {"a": 10.4, "b": 4.229, "c": 17.908}, "sites": [["K", "4c", 0.1797, 0.25, 0.0661], ["Al", "4c", 0.315, 0.25, 0.8689], ["Sb", "4c", 0.0344, 0.25, 0.5504], ["Sb", "4c", 0.3333, 0.25, 0.4005], ["Sb", "4c", 0.3818, 0.25, 0.7244], ["Sb", "4c", 0.4353, 0.25, 0.253]], "relaxed_in": "r²SCAN+rVV10", "starting_structure": "a calculated one from the Materials Project"}, "ground_state": {"method": "r²SCAN+rVV10", "program": "dft", "energy_above_hull_meV_per_atom": 0, "magnetic_order": "none"}, "run_times": {"this_property": ["r²SCAN+rVV10 single point with band energies, 6 runs (24 atoms, 36 k-points): from 18 s (bands at 22 k-points) to 1.7 min (bands at 320 k-points) on 16 vCPUs (AMD EPYC), summing to 6.0 min.", "BoltzTraP2, band interpolation and Boltzmann transport (24 atoms, 10 bands, 614 irreducible k-points): 12 s on 4 vCPUs (Intel Xeon).", "Together these used 97 vCPU-minutes."]}}